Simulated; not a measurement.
{"material": "amorphous Mg₀.₇Sc₀.₃O₁.₁₅ on monolayer WSe₂", "family": "amorphous insulators on monolayer channels", "design": {"channel": "WSe2", "host": "Mg", "guest": "Sc", "share": 0.3, "nitrogen": 0}, "what": "one periodic stack of amorphous Mg₀.₇Sc₀.₃O₁.₁₅ and monolayer WSe₂, with two interfaces", "formula": "Mg47Sc20W12H8O81Se24", "method": "A stack is periodic, with one perfect trigonal prismatic sheet of 12 formula units between the two faces of a film of the insulator. The film was melted and quenched alone by the learned potential PET-MAD, with every mass set to 25 u, and four hydrogens on each face, which extra anions balance (two H₂O in an oxide). Restraints kept it within 21 Å, the anions apart, and each hydrogen on an anion near its face. That potential, with D3's dispersion, laid the sheet on the film and set the stack's height. Then r²SCAN+rVV10 relaxed its atoms for up to about eight steps at Γ, and r²SCAN at one other k-point lined up the sheet and the film's middle by the potentials at their atoms. The insulator's edges are medians over 6 cells of the glass alone, which PET-MAD quenched and r²SCAN relaxed. They are from PBE0 with 1/ε∞ of exact exchange, in one snapshot of PET-MAD's zero-point and 300 K vibrations. The sheet is cut from the 2H crystal, as r²SCAN+rVV10 relaxes that. Its edges are the free sheet's in HSE06, each moved as spin–orbit coupling moves r²SCAN's. The code is our DFT code, but for the crystal, the spin–orbit shifts and the glass's ε∞, which are VASP's.", "check_against_measurements": {"summary": "This method failed its check, against 20 barriers for holes by photoemission on MoS₂ and WS₂ of one or more layers. A change of insulator was 1.31 eV off (root mean square), where 0.5 was allowed and predicting no change gives 1.28. The values were 1.0 eV off, and the worst, one each of TiO₂ and ZnO, 2.5 eV. Three changes of channel on silica were 0.95 eV off, against 0.57. Six conduction edges by internal photoemission were from 0.4 eV too low to 1.4 eV too high. These figures are from before hydrogen was tethered to the anions in the melt. The channel's gap, which the barrier for electrons subtracts, is unchecked, as are the density, the permittivity and the bonds.", "properties": {}}, "caveats": ["The barriers rest on the dipoles of the film's faces, which the potential and the assumed amount of hydrogen set, and the standard errors leave that out. The potential feels no long-range field, and nothing keeps a film unpolarised. So a stack's barriers are for the film's middle, between faces whose own can differ by 2 eV. An insulator that is grown on a sheet may meet it quite differently, and its screening of the sheet's gap isn't included.", "A stack has a gap if r²SCAN gives it over 0.3 eV at its one k-point. The others are averaged in, and the mean is unsound if they are the majority.", "By our own rule, a cell is partly crystallised if its cations' strongest Bragg peak is over half a perfect crystal's. Glassy ones have 0.15 to 0.4 of it, and some lie between.", "The hybrid's gaps of these glasses can miss those of real films by about 2 eV either way. Silica's is 9.9 eV against a measured 8.9 (Afanas'ev and Stesmans, 2000).", "The quick quench leaves defects in some films, such as molecules of water, or silicon with under four anions."], "this_stack": {"electron_barrier_ev": 2.684, "hole_barrier_ev": 1.36, "r2scan_gap_at_one_k_point_ev": 1.612}, "mean_of_all_stacks": {"electron_barrier_ev": 2.326, "hole_barrier_ev": 1.719, "percent_with_a_gap": 100.0}, "partly_crystallised": false, "strongest_bragg_peak_of_the_cations": 0.192, "closest_pair_across_without_hydrogen": {"atoms": "Se–Mg", "angstrom": 2.7}, "hydrogens_on_no_anion": 0, "oxygens_with_two_or_more_hydrogens": 0, "quench_ps": 15.3, "structure_from_learned_potential": {"lattice_angstrom": [[11.424, 0.0, 0.0], [-5.712, 9.894, 0.0], [0.0, 0.0, 23.983]], "sites_fractional": [["W", 0.1576, 0.6941, 0.0533], ["Se", 0.8247, 0.3606, 0.9836], ["Se", 0.822, 0.3589, 0.1212], ["W", 0.3254, 0.0276, 0.0529], ["Se", 0.9914, 0.6945, 0.9835], ["Se", 0.9901, 0.6936, 0.1222], ["W", 0.1545, 0.1929, 0.0539], ["Se", 0.8224, 0.8599, 0.9837], ["Se", 0.8234, 0.8604, 0.1231], ["W", 0.3227, 0.5293, 0.0541], ["Se", 0.99, 0.1934, 0.9839], ["Se", 0.9888, 0.1927, 0.1226], ["W", 0.4909, 0.8625, 0.0528], ["Se", 0.1572, 0.5274, 0.984], ["Se", 0.1559, 0.5274, 0.1235], ["W", 0.493, 0.361, 0.0538], ["Se", 0.1564, 0.0275, 0.9855], ["Se", 0.157, 0.0259, 0.1222], ["W", 0.6578, 0.6946, 0.0536], ["Se", 0.3238, 0.3622, 0.9867], ["Se", 0.3235, 0.3594, 0.1216], ["W", 0.823, 0.0263, 0.0533], ["Se", 0.4901, 0.6937, 0.9846], ["Se", 0.4914, 0.6976, 0.1218], ["W", 0.6568, 0.1927, 0.0525], ["Se", 0.324, 0.8609, 0.9837], ["Se", 0.3244, 0.8616, 0.1225], ["W", 0.824, 0.5275, 0.0527], ["Se", 0.4915, 0.195, 0.9838], ["Se", 0.4911, 0.193, 0.1227], ["W", 0.9883, 0.8593, 0.0532], ["Se", 0.6573, 0.5277, 0.9839], ["Se", 0.6588, 0.5282, 0.1226], ["W", 0.9908, 0.3605, 0.0534], ["Se", 0.658, 0.0271, 0.9831], ["Se", 0.6568, 0.0272, 0.1226], ["O", 0.4745, 0.2818, 0.7822], ["Mg", 0.4506, 0.3995, 0.5083], ["Mg", 0.0383, 0.8026, 0.583], ["O", 0.5763, 0.0013, 0.3874], ["Mg", 0.8572, 0.697, 0.4694], ["Mg", 0.6048, 0.4433, 0.6757], ["O", 0.2403, 0.48, 0.3071], ["O", 0.428, 0.4922, 0.7759], ["O", 0.5412, 0.644, 0.3289], ["Mg", 0.1667, 0.6288, 0.6611], ["Mg", 0.3887, 0.1893, 0.2925], ["Mg", 0.2617, 0.5153, 0.5575], ["Sc", 0.8075, 0.428, 0.7871], ["O", 0.9994, 0.586, 0.8353], ["Mg", 0.638, 0.6684, 0.7288], ["Mg", 0.7283, 0.3214, 0.2728], ["O", 0.2821, 0.6416, 0.7389], ["O", 0.0191, 0.2583, 0.2607], ["Mg", 0.3777, 0.9249, 0.836], ["O", 0.3803, 0.0327, 0.3256], ["Mg", 0.526, 0.1839, 0.5895], ["O", 0.7979, 0.3867, 0.3492], ["Mg", 0.7455, 0.7498, 0.3508], ["Mg", 0.0494, 0.7771, 0.8453], ["O", 0.9119, 0.8231, 0.4094], ["O", 0.8013, 0.0334, 0.8032], ["Mg", 0.0666, 0.4571, 0.2754], ["Mg", 0.0123, 0.2983, 0.4424], ["O", 0.0455, 0.7519, 0.4923], ["Sc", 0.182, 0.2796, 0.3223], ["O", 0.543, 0.0828, 0.8583], ["O", 0.3312, 0.0347, 0.5857], ["O", 0.8285, 0.8235, 0.7463], ["O", 0.5228, 0.5622, 0.6645], ["Sc", 0.9035, 0.6934, 0.7058], ["O", 0.9271, 0.1171, 0.7021], ["O", 0.649, 0.8682, 0.528], ["Sc", 0.5628, 0.487, 0.283], ["O", 0.6534, 0.125, 0.565], ["O", 0.7576, 0.8551, 0.6328], ["O", 0.85, 0.4234, 0.5511], ["Mg", 0.4038, 0.6369, 0.2763], ["Mg", 0.9671, 0.9981, 0.6415], ["Sc", 0.4077, 0.5002, 0.3866], ["O", 0.7407, 0.5807, 0.3266], ["O", 0.6227, 0.6752, 0.8455], ["O", 0.3342, 0.2326, 0.8715], ["Sc", 0.0813, 0.1705, 0.5426], ["Sc", 0.2137, 0.9092, 0.712], ["O", 0.909, 0.3172, 0.6418], ["Sc", 0.5782, 0.6955, 0.5992], ["O", 0.2471, 0.037, 0.441], ["Mg", 0.437, 0.6632, 0.802], ["Mg", 0.5007, 0.1635, 0.7334], ["Mg", 0.9279, 0.5944, 0.3203], ["Mg", 0.7876, 0.856, 0.8284], ["O", 0.5621, 0.3213, 0.2579], ["Sc", 0.8977, 0.9996, 0.3993], ["O", 0.473, 0.5495, 0.2249], ["O", 0.2622, 0.8206, 0.4019], ["O", 0.2543, 0.6782, 0.5333], ["Mg", 0.6763, 0.4425, 0.3924], ["O", 0.5417, 0.5033, 0.4374], ["Mg", 0.5243, 0.0003, 0.303], ["Mg", 0.6336, 0.0121, 0.4888], ["O", 0.9054, 0.1816, 0.3699], ["Sc", 0.7409, 0.2036, 0.3804], ["O", 0.5803, 0.2371, 0.4205], ["O", 0.0317, 0.8638, 0.6603], ["Mg", 0.6759, 0.975, 0.605], ["Mg", 0.6925, 0.1177, 0.8145], ["O", 0.4202, 0.8066, 0.2982], ["Mg", 0.8512, 0.1015, 0.2939], ["O", 0.0631, 0.8031, 0.7632], ["Sc", 0.0815, 0.3, 0.6572], ["Mg", 0.5932, 0.6999, 0.478], ["O", 0.69, 0.4075, 0.8497], ["Sc", 0.295, 0.2667, 0.7764], ["O", 0.6419, 0.0157, 0.6831], ["Mg", 0.298, 0.155, 0.6434], ["O", 0.8552, 0.9345, 0.311], ["Sc", 0.0396, 0.5753, 0.5132], ["Sc", 0.3602, 0.8574, 0.5752], ["Sc", 0.1052, 0.8562, 0.4113], ["Sc", 0.8671, 0.251, 0.56], ["O", 0.6924, 0.8375, 0.4132], ["Mg", 0.019, 0.9503, 0.7724], ["O", 0.1744, 0.3333, 0.7322], ["Mg", 0.2416, 0.8061, 0.3199], ["Mg", 0.831, 0.8969, 0.5465], ["O", 0.4508, 0.5623, 0.539], ["Mg", 0.3386, 0.5133, 0.7046], ["O", 0.0347, 0.9634, 0.5527], ["Mg", 0.7868, 0.1952, 0.6959], ["O", 0.5667, 0.7869, 0.7464], ["Sc", 0.4546, 0.8491, 0.7024], ["O", 0.3854, 0.6562, 0.4162], ["O", 0.1018, 0.0956, 0.3617], ["Mg", 0.583, 0.4779, 0.8096], ["O", 0.574, 0.3468, 0.5432], ["O", 0.2227, 0.9248, 0.8652], ["O", 0.0533, 0.6419, 0.5984], ["O", 0.1083, 0.134, 0.81], ["O", 0.7053, 0.1424, 0.2883], ["O", 0.2085, 0.3529, 0.4039], ["O", 0.962, 0.8869, 0.8536], ["O", 0.3984, 0.9623, 0.7513], ["Mg", 0.0429, 0.9627, 0.3023], ["O", 0.9504, 0.3503, 0.7922], ["O", 0.004, 0.1183, 0.4642], ["O", 0.7972, 0.2106, 0.4687], ["O", 0.149, 0.1849, 0.6245], ["Sc", 0.6988, 0.3199, 0.4896], ["O", 0.2711, 0.2346, 0.5106], ["O", 0.7861, 0.5061, 0.4612], ["O", 0.4348, 0.943, 0.4928], ["O", 0.7789, 0.5568, 0.6377], ["O", 0.4975, 0.249, 0.6607], ["O", 0.9821, 0.5589, 0.7117], ["O", 0.9061, 0.4721, 0.2451], ["Mg", 0.9024, 0.4845, 0.6331], ["O", 0.6965, 0.2405, 0.7532], ["Mg", 0.7367, 0.5265, 0.5584], ["O", 0.4835, 0.8047, 0.6173], ["O", 0.1055, 0.6067, 0.3222], ["O", 0.3927, 0.3497, 0.3288], ["Mg", 0.75, 0.9401, 0.7205], ["Sc", 0.4179, 0.032, 0.4128], ["Mg", 0.193, 0.1791, 0.4326], ["Mg", 0.0964, 0.543, 0.7729], ["Mg", 0.5294, 0.8062, 0.3706], ["O", 0.3727, 0.7496, 0.8532], ["Mg", 0.3279, 0.758, 0.4621], ["Mg", 0.5156, 0.234, 0.8577], ["O", 0.2211, 0.4943, 0.6382], ["O", 0.2838, 0.8249, 0.6564], ["O", 0.2432, 0.0954, 0.7216], ["Mg", 0.1884, 0.5569, 0.3813], ["Sc", 0.9908, 0.2022, 0.7795], ["O", 0.8865, 0.0877, 0.5792], ["O", 0.0683, 0.815, 0.3245], ["O", 0.0741, 0.3475, 0.5403], ["Mg", 0.1522, 0.0453, 0.8718], ["O", 0.1983, 0.1292, 0.2599], ["O", 0.7167, 0.5423, 0.7464], ["O", 0.0702, 0.4958, 0.4453], ["Mg", 0.2343, 0.0441, 0.5216], ["O", 0.7468, 0.6957, 0.5317], ["H", 0.1971, 0.1333, 0.2195], ["H", 0.4216, 0.4882, 0.1968], ["H", 0.0351, 0.2444, 0.2224], ["H", 0.9115, 0.509, 0.2085], ["H", 0.3869, 0.7453, 0.8925], ["H", 0.329, 0.2911, 0.8989], ["H", 0.6162, 0.66, 0.8852], ["H", 0.9877, 0.5319, 0.8678]]}, "structure_after_r2scan": {"lattice_angstrom": [[11.424, 0.0, 0.0], [-5.712, 9.894, 0.0], [0.0, 0.0, 23.983]], "sites_fractional": [["W", 0.1268, 0.6857, 0.0504], ["Se", 0.7926, 0.35, 0.9797], ["Se", 0.7908, 0.3498, 0.1191], ["W", 0.2945, 0.0175, 0.0507], ["Se", 0.9598, 0.6849, 0.98], ["Se", 0.9585, 0.6835, 0.1197], ["W", 0.1242, 0.1844, 0.0512], ["Se", 0.792, 0.8508, 0.9807], ["Se", 0.7924, 0.8505, 0.1206], ["W", 0.2925, 0.5196, 0.0516], ["Se", 0.9586, 0.1839, 0.9807], ["Se", 0.9574, 0.1841, 0.1202], ["W", 0.4591, 0.852, 0.0503], ["Se", 0.1265, 0.5184, 0.981], ["Se", 0.125, 0.5183, 0.1207], ["W", 0.4603, 0.3504, 0.0511], ["Se", 0.1263, 0.0184, 0.9829], ["Se", 0.1254, 0.0162, 0.1198], ["W", 0.6263, 0.6842, 0.051], ["Se", 0.2922, 0.3529, 0.983], ["Se", 0.2918, 0.3501, 0.12], ["W", 0.7918, 0.0169, 0.0506], ["Se", 0.4592, 0.6838, 0.9816], ["Se", 0.4604, 0.6877, 0.1202], ["W", 0.6259, 0.1832, 0.05], ["Se", 0.2929, 0.852, 0.98], ["Se", 0.293, 0.8512, 0.1207], ["W", 0.7926, 0.5171, 0.0494], ["Se", 0.4604, 0.1839, 0.981], ["Se", 0.4603, 0.1836, 0.1207], ["W", 0.9575, 0.8496, 0.0503], ["Se", 0.625, 0.5169, 0.9805], ["Se", 0.628, 0.5176, 0.1201], ["W", 0.9589, 0.3511, 0.0504], ["Se", 0.6263, 0.0173, 0.9799], ["Se", 0.6255, 0.0175, 0.1203], ["O", 0.4947, 0.306, 0.7755], ["Mg", 0.4499, 0.392, 0.5069], ["Mg", 0.0427, 0.7992, 0.5823], ["O", 0.5785, 0.9967, 0.3865], ["Mg", 0.856, 0.6888, 0.4699], ["Mg", 0.6103, 0.447, 0.6824], ["O", 0.2369, 0.4744, 0.3154], ["O", 0.423, 0.4936, 0.7842], ["O", 0.539, 0.6376, 0.328], ["Mg", 0.1754, 0.6294, 0.6622], ["Mg", 0.3877, 0.1838, 0.2925], ["Mg", 0.2602, 0.5077, 0.5574], ["Sc", 0.8274, 0.451, 0.7872], ["O", 0.0235, 0.599, 0.8357], ["Mg", 0.6858, 0.718, 0.7058], ["Mg", 0.7251, 0.3136, 0.2721], ["O", 0.2964, 0.6518, 0.7397], ["O", 0.0228, 0.2521, 0.2623], ["Mg", 0.4078, 0.9506, 0.835], ["O", 0.379, 0.0263, 0.3261], ["Mg", 0.5303, 0.1836, 0.5902], ["O", 0.8001, 0.3804, 0.3475], ["Mg", 0.7461, 0.7437, 0.3502], ["Mg", 0.078, 0.7911, 0.8436], ["O", 0.9129, 0.8164, 0.41], ["O", 0.8147, 0.0477, 0.8111], ["Mg", 0.0556, 0.4408, 0.2834], ["Mg", 0.0247, 0.2991, 0.4443], ["O", 0.0454, 0.7451, 0.4933], ["Sc", 0.1798, 0.2707, 0.3264], ["O", 0.5709, 0.1152, 0.857], ["O", 0.3346, 0.0321, 0.5891], ["O", 0.8624, 0.8638, 0.7423], ["O", 0.53, 0.566, 0.6651], ["Sc", 0.9266, 0.6984, 0.7061], ["O", 0.9304, 0.1346, 0.7074], ["O", 0.6479, 0.8594, 0.5293], ["Sc", 0.5586, 0.4827, 0.2819], ["O", 0.6555, 0.1191, 0.5673], ["O", 0.7575, 0.8388, 0.6337], ["O", 0.8535, 0.4223, 0.5504], ["Mg", 0.3954, 0.6275, 0.2782], ["Mg", 0.962, 0.9887, 0.6492], ["Sc", 0.4022, 0.4935, 0.3869], ["O", 0.7384, 0.574, 0.3242], ["O", 0.6434, 0.6946, 0.8459], ["O", 0.3545, 0.2444, 0.8711], ["Sc", 0.0807, 0.1603, 0.5451], ["Sc", 0.2297, 0.9188, 0.7092], ["O", 0.9174, 0.3202, 0.6402], ["Sc", 0.5729, 0.6893, 0.5948], ["O", 0.2499, 0.0271, 0.4424], ["Mg", 0.4641, 0.6786, 0.8037], ["Mg", 0.5202, 0.1744, 0.7332], ["Mg", 0.9264, 0.5913, 0.3187], ["Mg", 0.8141, 0.8693, 0.8276], ["O", 0.56, 0.3163, 0.2567], ["Sc", 0.8989, 0.9938, 0.4005], ["O", 0.4601, 0.5408, 0.224], ["O", 0.2575, 0.802, 0.4016], ["O", 0.2604, 0.6779, 0.5358], ["Mg", 0.6739, 0.436, 0.3904], ["O", 0.5407, 0.4958, 0.4356], ["Mg", 0.5249, 0.9948, 0.3039], ["Mg", 0.6373, 0.0094, 0.4922], ["O", 0.9119, 0.1798, 0.3694], ["Sc", 0.7449, 0.1992, 0.381], ["O", 0.5817, 0.2307, 0.4195], ["O", 0.0442, 0.8639, 0.6591], ["Mg", 0.6829, 0.9724, 0.6089], ["Mg", 0.7388, 0.1677, 0.8216], ["O", 0.4179, 0.8005, 0.2987], ["Mg", 0.8521, 0.0958, 0.2938], ["O", 0.0838, 0.812, 0.7622], ["Sc", 0.0865, 0.3024, 0.6599], ["Mg", 0.5899, 0.6925, 0.4749], ["O", 0.7063, 0.4361, 0.8483], ["Sc", 0.309, 0.2827, 0.7783], ["O", 0.6501, 0.0226, 0.6857], ["Mg", 0.3024, 0.1609, 0.6448], ["O", 0.8555, 0.9291, 0.3103], ["Sc", 0.0447, 0.573, 0.5146], ["Sc", 0.3693, 0.8577, 0.5772], ["Sc", 0.1054, 0.8487, 0.4117], ["Sc", 0.8693, 0.2466, 0.5597], ["O", 0.6951, 0.833, 0.4125], ["Mg", 0.0519, 0.9716, 0.7706], ["O", 0.1772, 0.3471, 0.7366], ["Mg", 0.2416, 0.8063, 0.318], ["Mg", 0.8321, 0.8884, 0.5482], ["O", 0.4476, 0.5536, 0.5376], ["Mg", 0.3519, 0.5233, 0.7069], ["O", 0.0367, 0.9573, 0.5524], ["Mg", 0.794, 0.2041, 0.6948], ["O", 0.5853, 0.7928, 0.7447], ["Sc", 0.4634, 0.8515, 0.7042], ["O", 0.3953, 0.6565, 0.4195], ["O", 0.1019, 0.0851, 0.364], ["Mg", 0.6026, 0.5102, 0.8056], ["O", 0.5761, 0.3423, 0.5417], ["O", 0.2488, 0.9412, 0.8672], ["O", 0.0587, 0.6405, 0.6006], ["O", 0.1247, 0.1497, 0.8142], ["O", 0.7056, 0.1355, 0.2873], ["O", 0.213, 0.3387, 0.4079], ["O", 0.9869, 0.8971, 0.8531], ["O", 0.4116, 0.9749, 0.7503], ["Mg", 0.0425, 0.958, 0.3025], ["O", 0.9488, 0.3496, 0.8057], ["O", 0.0021, 0.1102, 0.4661], ["O", 0.798, 0.2065, 0.4695], ["O", 0.1456, 0.1798, 0.6282], ["Sc", 0.7034, 0.3206, 0.4882], ["O", 0.2714, 0.2251, 0.5133], ["O", 0.7893, 0.5013, 0.4568], ["O", 0.4387, 0.943, 0.4929], ["O", 0.7841, 0.5542, 0.6403], ["O", 0.5033, 0.2526, 0.6607], ["O", 0.9906, 0.5547, 0.7153], ["O", 0.9043, 0.4572, 0.244], ["Mg", 0.9071, 0.4833, 0.633], ["O", 0.7169, 0.2643, 0.7523], ["Mg", 0.7336, 0.5202, 0.5623], ["O", 0.4917, 0.8061, 0.6195], ["O", 0.1049, 0.6066, 0.3189], ["O", 0.3909, 0.3449, 0.3276], ["Mg", 0.7587, 0.9671, 0.7339], ["Sc", 0.4228, 0.0296, 0.4133], ["Mg", 0.1919, 0.1663, 0.4355], ["Mg", 0.1123, 0.5397, 0.775], ["Mg", 0.5327, 0.8019, 0.3702], ["O", 0.4099, 0.7802, 0.8524], ["Mg", 0.3351, 0.7572, 0.4645], ["Mg", 0.5376, 0.2621, 0.8519], ["O", 0.2293, 0.4949, 0.6392], ["O", 0.2936, 0.8246, 0.6571], ["O", 0.2414, 0.0992, 0.7239], ["Mg", 0.1951, 0.5822, 0.3826], ["Sc", 0.0036, 0.2135, 0.7845], ["O", 0.8851, 0.08, 0.5823], ["O", 0.0675, 0.8113, 0.3249], ["O", 0.0749, 0.3404, 0.5396], ["Mg", 0.1726, 0.0575, 0.8721], ["O", 0.1974, 0.1223, 0.2606], ["O", 0.7414, 0.5736, 0.7461], ["O", 0.0795, 0.4963, 0.4463], ["Mg", 0.2389, 0.0379, 0.5234], ["O", 0.7431, 0.6863, 0.5316], ["H", 0.1955, 0.1325, 0.2208], ["H", 0.3994, 0.47, 0.1993], ["H", 0.0432, 0.2444, 0.2239], ["H", 0.9191, 0.4943, 0.2071], ["H", 0.4392, 0.7853, 0.8903], ["H", 0.3505, 0.3147, 0.8917], ["H", 0.6394, 0.6747, 0.8852], ["H", 0.0069, 0.5415, 0.8676]]}, "definitions": "The barrier for holes is the channel's valence edge less the insulator's, and that for electrons is the insulator's conduction edge less the channel's. By our own rule, the glass's valence edge passes over one filled level for every 20 anions, which in oxides usually puts it 0.2 to 0.7 eV under the highest, and with nitrogen can put it further. Its conduction edge passes over up to as many empty levels that are spread over fewer than ten atoms.", "run_times": ["r²SCAN and HSE06 on the channel in our DFT code, 2 runs (3 to 12 atoms): 24 to 45 s each on 16 vCPUs (AMD EPYC, Intel Xeon).", "melt, quench and vibrations of the glass with PET-MAD, 6 runs (129 atoms): 1,053 to 1,224 s each on 4 vCPUs (Intel Xeon).", "r²SCAN relaxation of the glass in our DFT code, 6 runs (129 atoms): 95 to 346 s each on 16 vCPUs (AMD EPYC, Intel Xeon).", "levels of the glass in our DFT code, once with HSE06 and twice with dielectric-dependent PBE0, 6 runs (129 atoms): 349 to 527 s each on 16 vCPUs (AMD EPYC).", "melt and quench of the film with PET-MAD, 16 runs (156 atoms): 1,357 to 3,594 s each on 4 vCPUs (AMD EPYC, Intel Xeon).", "relaxation of the sheet on the film with PET-MAD and D3, 16 runs (192 atoms): 542 to 952 s each on 4 vCPUs (AMD EPYC).", "r²SCAN+rVV10 relaxation of the stack in our DFT code, 16 runs (192 atoms): 79 to 324 s each on 16 vCPUs (AMD EPYC, Intel Xeon)."]}